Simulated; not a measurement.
{"formula": "Na3Ca2NpS6", "space_group": "C2/m", "property": "Bader charges", "method": {"name": "r²SCAN, with Bader's analysis of the density", "program": "our DFT code", "known_error": "In our tests on over 100 crystals, our DFT code's and VASP's mean charges of an element differed by 0.01 e in the median, and by about 0.3 e at most, in perchlorates, where our DFT code's match a calculation with all the electrons."}, "notes": ["A Bader charge is not an oxidation state: in a salt it's usually smaller, and in an alloy it also counts how the atoms share the space.", "Our own script averages the atoms' charges, and gives any maximum of the density on a bond between two like atoms of a non-metal or metalloid to those atoms.", "The values leave out spin–orbit coupling.", "The remaining notes are on the crystal's structure and ground state.", "A partly filled 5f shell has several states in r²SCAN, and a calculation can end in one that is up to 0.1 eV per atom above the lowest, with another gap and another ranking of the magnetic orders.", "The ground state's moments on neptunium are the spins alone, without the orbital moments that spin–orbit coupling brings. The real moments on neptunium, and their order, may be quite different, or they may vanish.", "r²SCAN puts the filled 5f levels of neptunium too high and the empty ones too low, so the real gap may be much wider than r²SCAN's.", "r²SCAN can choose the wrong magnetic order, or give one to a crystal that really has none."], "caution": "The crystal's structure or ground state is in some doubt; see the notes after the results.", "values": {"mean_charges_e": {"Na": 0.87, "Ca": 1.51, "Np": 2.07, "S": -1.28}, "mean_basin_volumes_Å3": {"Na": 9.5, "Ca": 13.2, "Np": 18.1, "S": 33.6}}, "structure": {"cell": {"a": 6.965, "b": 12.014, "c": 6.961, "beta": 109.37}, "sites": [["Na", "2a", 0, 0, 0], ["Na", "4g", 0, 0.3312, 0], ["Ca", "4h", 0, 0.1674, 0.5], ["Np", "2d", 0, 0.5, 0.5], ["S", "4i", 0.2634, 0, 0.7243], ["S", "8j", 0.2344, 0.3438, 0.7305]], "relaxed_in": "r²SCAN", "starting_structure": "a calculated one from the Alexandria database"}, "ground_state": {"method": "r²SCAN", "program": "our DFT code", "energy_above_hull_meV_per_atom": 17, "magnetic_order": "ferromagnetic", "kind_of_order_is_decided_in_this_method": false}, "notes_on_the_results": {"notes": ["The remaining notes are on the crystal's structure and ground state.", "The magnetic order is undecided, since the states that were compared may fill their orbitals differently."]}, "run_times": {"this_property": ["Our DFT code, r²SCAN single point with Bader charges (12 atoms, 135 k-points, spin-polarised): 37 s on 16 vCPUs (AMD EPYC)."]}}